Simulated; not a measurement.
{"formula": "BaAsF5", "space_group": "P-1", "property": "band gap under pressure", "method": {"name": "r²SCAN, from cells of slightly less and more volume with the shape and atoms relaxed, at 0 K", "program": "dft", "known_error": "In our tests of r²SCAN on nine mostly stiff crystals without moments, the gap's dE/d ln V was on average 1.0 eV from the measured one and its dE/dP 7 meV per GPa, though a soft crystal's error per GPa can be many times that."}, "notes": ["The remaining notes are on the crystal's structure and ground state.", "The gap of a halide in r²SCAN is typically 25 to 35% too narrow, by our tests."], "caution": "Some of these results are doubtful; see the notes after them.", "values": {"gap_slope_with_pressure_meV_per_GPa": 16.9, "gap_slope_with_log_volume_eV": -0.54, "least_direct_gap_slope_with_log_volume_eV": 0.08, "hydrostatic_bulk_modulus_GPa": 32.0}, "structure": {"cell": {"a": 4.587, "b": 6.044, "c": 8.267, "alpha": 91.64, "beta": 103.64, "gamma": 90.13}, "sites": [["Ba", "2i", 0.1918, 0.2631, 0.3563], ["As", "2i", 0.323, 0.2186, 0.8441], ["F", "2i", 0.0596, 0.7401, 0.2565], ["F", "2i", 0.221, 0.956, 0.912], ["F", "2i", 0.2481, 0.3443, 0.0348], ["F", "2i", 0.3043, 0.5229, 0.6239], ["F", "2i", 0.3115, 0.0141, 0.6251]], "relaxed_in": "r²SCAN", "starting_structure": "a guess, made by putting other elements into another crystal's structure, and relaxing or resizing it with learned potentials"}, "ground_state": {"method": "r²SCAN", "program": "dft", "energy_above_hull_meV_per_atom": 0, "band_gap_eV": 5.92, "magnetic_order": "none"}, "notes_on_the_results": {"notes": ["With 2% less and more volume (steps of 0.02 in ln V), and the shape and atoms relaxed, the pressure changes by +0.69 and −0.59 GPa, which is a bulk modulus of 32.0 GPa. Each 1% of volume changes a by 0.15%, b by 0.49% and c by 0.34%, and the angles too.", "The r²SCAN gap changes by +11 meV when squeezed and by −11 meV when stretched, so dE/d ln V is −0.54 eV and dE/dP is 16.9 meV per GPa.", "The least direct gap changes by 0 meV when squeezed and by +3 meV when stretched, so its dE/d ln V is 0.08 eV and its dE/dP is −2.6 meV per GPa. The two sides differ, so that slope is rough.", "A slope of under 1 eV in the volume is within the method's error, so even its sign is unsure."]}, "run_times": {"this_property": ["r²SCAN relaxation in a fixed cell, 9 runs (14 atoms, 168 k-points): from 12 s (4 steps) to 28 s (7 steps) on 16 vCPUs, summing to 3.0 min.", "r²SCAN single point with band energies, 3 runs (14 atoms, bands at 97 k-points): from 7 s (54 k-points) to 15 s (40 k-points) on 16 vCPUs, summing to 37 s.", "Together these used 57 vCPU-minutes."]}}